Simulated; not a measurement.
{"formula": "YNbIr2Sb2", "space_group": "Pmn2_1", "property": "refractive index and optical absorption", "method": {"name": "r²SCAN by independent particles, moved to HSE06's gap, without excitons, local fields, phonons or spin–orbit coupling", "program": "dft", "known_error": "In our tests on 54 crystals with direct gaps over 1.2 eV, it missed the refractive index measured below the gap by 3% on average, while Abbe numbers were about a quarter too high, and absorption near the edge was often only half the measured."}, "notes": ["If p, d or f levels of Ir and Sb form a band edge, spin–orbit coupling mixes them, which can brighten a weak or forbidden transition, though not one that parity forbids, and can shrink the spread between polarisations.", "The onsets share the error of HSE06's gap. In our tests on nine compounds of Pd, Pt or Ir without moments, none an oxide, fluoride or chloride, HSE06 missed the measured gap by 0.3 eV on average, either way."], "caution": "Some of these results are doubtful; see the notes after them.", "structure": {"cell": {"a": 4.496, "b": 9.027, "c": 6.358}, "sites": [["Y", "2a", 0, 0.1243, 0], ["Nb", "2a", 0, 0.6198, 0.0139], ["Ir", "2a", 0, 0.3901, 0.2745], ["Ir", "2a", 0, 0.8498, 0.2322], ["Sb", "2a", 0, 0.1281, 0.4955], ["Sb", "2a", 0, 0.6262, 0.5212]], "relaxed_in": "r²SCAN", "starting_structure": "a calculated one from the Open Quantum Materials Database"}, "values": {"refractive_index_at_long_wavelengths": 3.86, "electronic_permittivity": 14.9, "refractive_index_at_589_nm": 5.07, "refractive_index_at_589_nm_by_polarisation": {"along a": 5.02, "along b": 5.07, "along c": 5.13}, "birefringence_at_long_wavelengths": 0.051, "birefringence_at_589_nm": 0.118, "abbe_number": null, "onset_of_direct_absorption_at_1_per_μm_eV": 2.02, "onset_above_band_gap_eV": 0.81, "onset_of_direct_absorption_at_10_per_μm_eV": 2.22, "direct_absorption_at_589_nm_per_μm": 3.7, "efficiency_of_an_ideal_solar_cell_0.5_μm_thick_by_direct_absorption_percent": 12.4}, "ground_state": {"method": "r²SCAN", "program": "dft", "energy_above_hull_meV_per_atom": 0, "magnetic_order": "none"}, "notes_on_the_results": {"notes": ["Every transition is moved up by 0.45 eV, which makes the least direct gap 1.69 eV, as in HSE06. The band gap in HSE06 is 1.21 eV, and without phonons nothing is absorbed between the two.", "The transition across r²SCAN's least direct gap, at Γ, is forbidden or nearly so: its Kane energy 2|p|²/m is under 0.01 eV. The first transition at that point whose mean Kane energy is 1 eV or more lies 0.68 eV higher.", "Direct absorption that is under 1 per μm, but can still matter in a thick piece, begins at the least direct gap of 1.69 eV.", "Some polarisation reaches 1 per μm at 1.95 eV, and at 2.06 eV all of them do, a spread of 0.10 eV. By axis, it is first reached at 2.06 eV along a, 2.05 eV along b and 1.95 eV along c.", "Up to 9 eV, the mean ε₂, smoothed by 0.1 eV, has a peak of 22 at 3.3 eV.", "Light of 589 nm lies above the direct gap, so the index there is the real part of a complex one, which we haven't tested and which can change fast with the wavelength. The mean index rises by 0.6793 from 656 to 486 nm, for an Abbe number of 6.0, which doesn't count, since the crystal absorbs at or near those wavelengths.", "Sunlight (AM1.5G) offers 39.3 mA/cm² above the band gap of 1.21 eV, of which a film 500 nm thick on a mirror, with no reflection at its front, absorbs 15.1 by direct transitions. With only the radiative loss of a perfect absorber with that gap, a film's efficiency would be 12.4%. With so indirect a gap a real film also absorbs with a phonon's help, as silicon does, and could be far more efficient.", "Spin–orbit coupling, which is left out, narrows the least direct gap by 0.10 eV, and may move the onsets by as much.", "The remaining notes are on the crystal's structure and ground state.", "Without spin–orbit coupling, a narrow gap in r²SCAN of a compound of Sb, Te, Hg or Tl can be too wide as well as too narrow."]}, "run_times": {"this_property": ["HSE06 single point with band energies (12 atoms, 72 k-points, bands at 6 k-points): 52 s on 16 vCPUs (AMD EPYC).", "r²SCAN single point with independent-particle optics, 2 runs (12 atoms, 120 k-points): 66 s (1 k-point for the optics, 58 empty bands) and 13 min (90 empty bands, k·p interpolation between the k-points) on 4 vCPUs (AMD EPYC).", "Together these used 69 vCPU-minutes."]}}